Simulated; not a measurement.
{"formula": "CH3Cl3Sn", "space_group": "Pnma", "property": "band gap under pressure", "method": {"name": "r²SCAN+rVV10, from cells of slightly less and more volume with the shape and atoms relaxed, at 0 K", "program": "dft", "known_error": "In our tests of r²SCAN on nine mostly stiff crystals without moments, the gap's dE/d ln V was on average 1.0 eV from the measured one and its dE/dP 7 meV per GPa, though a soft crystal's error per GPa can be many times that."}, "notes": ["Its molecules, chains or layers are only weakly bound to one another, so the modulus, and any slope per GPa, is rough.", "The slopes leave out spin–orbit coupling, which can change them.", "The remaining notes are on the crystal's structure and ground state.", "In a crystal of molecules, the gap in r²SCAN+rVV10 was typically 35 to 45% narrower than by G₀W₀ in our tests."], "caution": "Some of these results are doubtful; see the notes after them.", "values": {"gap_slope_with_pressure_meV_per_GPa": -144, "gap_slope_with_log_volume_eV": 1.21, "least_direct_gap_slope_with_log_volume_eV": 1.21, "hydrostatic_bulk_modulus_GPa": 8.4}, "structure": {"cell": {"a": 6.317, "b": 9.497, "c": 10.169}, "sites": [["Sn", "4c", -0.0002, 0.25, 0.0249], ["C", "4c", 0.1647, 0.25, 0.477], ["H", "4c", 0.115, 0.25, 0.3746], ["H", "8d", 0.1127, 0.1555, 0.5278], ["Cl", "4c", 0.197, 0.25, 0.8322], ["Cl", "8d", 0.149, 0.0633, 0.1455]], "relaxed_in": "r²SCAN+rVV10", "starting_structure": "a measured one from the Crystallography Open Database"}, "ground_state": {"method": "r²SCAN+rVV10", "program": "dft", "energy_above_hull_meV_per_atom": 42, "band_gap_eV": 4.21, "band_gap_with_spin_orbit_eV": 4.2, "magnetic_order": "none"}, "notes_on_the_results": {"notes": ["With 2% less and more volume (steps of 0.02 in ln V), and the shape and atoms relaxed, the pressure changes by +0.18 and −0.15 GPa, which is a bulk modulus of 8.4 GPa. Each 1% of volume changes a by 0.31%, b by 0.39% and c by 0.30%.", "The r²SCAN+rVV10 gap changes by −24 meV when squeezed and by +24 meV when stretched, so dE/d ln V is 1.21 eV and dE/dP is −144.2 meV per GPa.", "The gap stays direct, so the least direct gap has nearly the same slope.", "A small strain leads to a lower energy, so the structure may be unstable, and these results are for it with its symmetry kept.", "The remaining notes are on the crystal's structure and ground state.", "Its volume ends 6% smaller than in the measured structure from which it began. The calculation leaves out thermal and zero-point expansion."]}, "run_times": {"this_property": ["r²SCAN+rVV10 relaxation in a fixed cell, 8 runs (32 atoms, 72 k-points): from 23 s (3 steps) to 73 s (6 steps) on 16 vCPUs (Intel Xeon), summing to 5.7 min.", "r²SCAN+rVV10 single point with band energies, 3 runs (32 atoms, 16 k-points, bands at 68 k-points): 33 to 35 s each on 16 vCPUs (Intel Xeon), summing to 1.7 min.", "Together these used 2.0 vCPU-hours."]}}